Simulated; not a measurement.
{"formula": "La2Cu2O5", "space_group": "P-1", "property": "orbital make-up of the electronic states", "method": {"name": "r²SCAN+U (U = 3 eV on Cu), with Löwdin's projections of the states", "program": "our DFT code", "known_error": "In our tests on eleven compounds of Cr to Ni, VASP's U, which acts on other orbitals than our DFT code's, gave the d states 1 to 9 points more of the valence edge, in one made the lowest empty state another band's, and moved the d states' centre up by up to 0.4 eV and the anion's p down by up to 0.6 in the five where those were compared, while another choice of orbitals often changes a share by 10 to 60% of itself."}, "notes": ["Our DFT code projects the states on free atoms' orbitals, made orthogonal by Löwdin's method, and our own script averages over energy, so counts and shares are approximate.", "A shell's centre is the mean energy of the middle 80% of its filled states, over all its element's atoms, and its marks are the means around their 10% and 90% points. Its count includes its share of the bonds, so a formally empty shell has one too.", "What a shell has below the lowest energy that is counted, as in the 2s bands of N, O and F, is left out, so its count can be short.", "Energies are from the valence-band top, and states are counted down to −12 eV. A shell may have gaps between its marks, so its centre is a mean and needn't be a level. Weight in a distant band can pull a mark far out, and the centre too.", "The U lowers the filled states of the shell that it acts on and raises the empty ones, so these figures depend on its size.", "The shares of the highest filled and the lowest empty state are means over any states that are degenerate with them. Those within 0.3 eV can differ, since a flatter band nearby can outweigh that state.", "The rest of the states lies in shells that aren't named, such as most elements' outer s, or in no orbital, as between the atoms. Most metals' empty p shells aren't projected on, so their neighbours' counts and shares take in part of that weight.", "The d shell of La is wide enough to take in part of the neighbours' states, so its weight in the filled states can be too high.", "The f shell of La is empty in the free atom, so its count is mixed in from other states, and its weight in the filled states depends much on the projection.", "The remaining notes are on the crystal's structure and ground state.", "In our tests on ten oxides and oxychlorides of divalent Cu, the gap in r²SCAN with a U missed measured ones by 0.4 eV on average, and was from 1.0 too narrow to 0.4 too wide.", "r²SCAN+U can choose the wrong magnetic order, or give one to a crystal that really has none."], "caution": "The crystal's structure or ground state is in some doubt; see the notes after the results.", "values": {"filled_shells": {"La 5d": {"electrons_per_atom": 1.2, "centre_eV": -2.91, "lower_mark_eV": -5.0, "upper_mark_eV": -1.5}, "La 4f": {"electrons_per_atom": 0.2, "centre_eV": -1.99, "lower_mark_eV": -4.2, "upper_mark_eV": -0.9}, "Cu 3d": {"electrons_per_atom": 9.2, "centre_eV": -3.81, "lower_mark_eV": -5.8, "upper_mark_eV": -1.5}, "O 2p": {"electrons_per_atom": 4.9, "centre_eV": -2.63, "lower_mark_eV": -5.4, "upper_mark_eV": -1.0}}, "shares_within_0.3_eV_of_the_valence_band_top_percent": {"O 2p": 63, "Cu 3d": 28, "La 5d": 2, "La 4f": 1, "the rest": 5}, "shares_within_0.3_eV_of_the_conduction_band_bottom_percent": {"Cu 3d": 60, "O 2p": 30, "La 5d": 3, "La 4f": 1, "the rest": 6}, "shares_of_the_highest_filled_state_percent": {"O 2p": 65, "Cu 3d": 27, "La 4f": 1, "La 5d": 1, "the rest": 5}, "shares_of_the_lowest_empty_state_percent": {"Cu 3d": 57, "O 2p": 30, "La 5d": 4, "La 4f": 1, "the rest": 7}}, "structure": {"cell": {"a": 3.756, "b": 7.181, "c": 13.884, "alpha": 75.88, "beta": 82.98, "gamma": 74.83}, "sites": [["La", "2i", 0.2609, 0.3067, 0.2294], ["La", "2i", 0.375, 0.2738, 0.9634], ["La", "2i", 0.4566, 0.7522, 0.3037], ["Cu", "2i", 0.032, 0.6307, 0.5577], ["Cu", "2i", 0.0735, 0.9857, 0.8615], ["Cu", "2i", 0.2321, 0.9734, 0.5782], ["O", "1a", 0, 0, 0], ["O", "2i", 0.0708, 0.3445, 0.5769], ["O", "2i", 0.1146, 0.6565, 0.1758], ["O", "2i", 0.1547, 0.9767, 0.7194], ["O", "2i", 0.2207, 0.6253, 0.9166], ["O", "2i", 0.2348, 0.0817, 0.4305], ["O", "2i", 0.3146, 0.5954, 0.6721], ["O", "2i", 0.4266, 0.0154, 0.1383]], "relaxed_in": "r²SCAN+U (U = 3 eV on Cu)", "starting_structure": "a calculated one from the Alexandria database"}, "ground_state": {"method": "r²SCAN+U", "program": "our DFT code", "energy_above_hull_meV_per_atom": 26, "magnetic_order": "antiferromagnetic"}, "notes_on_the_results": {"notes": ["The remaining notes are on the crystal's structure and ground state.", "Another structure of this formula, a measured one (COD 2005541) in space group Pbam, lies 8 meV per atom below the crystal.", "The electrons with a U may settle in several states, and this is the lowest that a search found in this cell."]}, "run_times": {"this_property": ["Our DFT code, r²SCAN+U single point with density of states (54 atoms, 48 k-points, 320-point k-mesh for the density of states, spin-polarised): 14 min on 16 vCPUs (AMD EPYC)."]}}